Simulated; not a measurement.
{"formula": "Hf2Ti4Al3C3", "space_group": "C2/c", "property": "Bader charges", "method": {"name": "r²SCAN, with Bader's analysis of the density", "program": "our DFT code", "known_error": "In our tests on over 100 crystals, our DFT code's and VASP's mean charges of an element differed by 0.01 e in the median, and by about 0.3 e at most, in perchlorates, where our DFT code's match a calculation with all the electrons."}, "notes": ["A Bader charge is not an oxidation state: in a salt it's usually smaller, and in an alloy it also counts how the atoms share the space.", "Our own script averages the atoms' charges, and gives any maximum of the density on a bond between two like atoms of a non-metal or metalloid to those atoms.", "Electrons between the atoms, as in an electride, count as an atom's unless the density has a maximum there.", "The values leave out spin–orbit coupling."], "structure": {"cell": {"a": 9.391, "b": 5.422, "c": 14.033, "beta": 102.88}, "sites": [["Hf", "8f", 0.0488, 0.082, 0.8999], ["Ti", "8f", 0.1097, 0.4136, 0.0793], ["Ti", "8f", 0.2252, 0.4181, 0.4207], ["Al", "4e", 0, 0.4538, 0.25], ["Al", "8f", 0.2314, 0.1476, 0.2501], ["C", "4c", 0.25, 0.25, 0], ["C", "8f", 0.0834, 0.2503, 0.5]], "relaxed_in": "r²SCAN", "starting_structure": "a calculated one from the Open Quantum Materials Database"}, "values": {"mean_charges_e": {"Hf": 1.66, "Ti": 1.42, "Al": -0.88, "C": -2.12}, "mean_basin_volumes_Å3": {"Hf": 14.7, "Ti": 9.8, "Al": 22.0, "C": 13.1}}, "ground_state": {"method": "r²SCAN", "program": "our DFT code", "energy_above_hull_meV_per_atom": 0, "magnetic_order": "none"}, "run_times": {"this_property": ["Our DFT code, r²SCAN single point with Bader charges (24 atoms, 288 k-points): 46 s on 16 vCPUs (Intel Xeon)."]}}